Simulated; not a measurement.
{"formula": "CaMgGa3", "space_group": "I-4m2", "property": "relaxed structure and formation energy", "method": {"name": "r²SCAN", "program": "dft", "known_error": "On alloys and other crystals with few anions or none in our tests, it missed measured formation enthalpies by 0.05 eV per atom and volumes by 1.5% on average. Its competing phases and elements may have used one too. Put on one zero, their energies agreed within 0.13 meV per atom in nine of ten, but about one magnetic run in fifty ended in another state."}, "notes": ["A learned potential took the relaxation's first steps, and DFT finished it. No distortion of lower symmetry was looked for, except any that an order of spins or orbitals brings, so the crystal may be unstable against one.", "The hull is built from a list of measured and predicted phases of these elements, in the same method. Most of those were relaxed by a learned potential and then loosely by DFT, which in a few left the potential's cell as it was.", "The states at the Fermi level are averaged over about 0.1 eV.", "A label such as Ga1 counts that element's sites, in the structure's order.", "The formation energy is relative to fcc Ca, hcp Mg and α-Ga.", "Our list of phases has no other structure of this formula, so none was compared."], "values": {"formation_energy_eV_per_atom": -0.44, "energy_above_hull_meV_per_atom": 0, "cohesive_energy_eV_per_atom": 2.9, "band_gap_eV": 0.0, "states_at_fermi_level_per_eV_per_atom": 0.21, "unenhanced_sommerfeld_coefficient_mJ_per_K2_per_mol_of_atoms": 0.5, "density_g_per_cm3": 4.4, "volume_Å3_per_atom": 20.63, "magnetic_order": "none", "dimensions_of_bonding": 3, "is_polar": false, "nearest_neighbours_Å": {"Ga–Ga": 2.46, "Mg–Ga": 2.67, "Ca–Ga": 3.25}, "neighbours": {"Ca": "12 Ga (8 at 3.25 and 4 at 3.55 Å) and 4 Mg at 3.55 Å", "Mg": "8 Ga (4 at 2.67 and 4 at 3.01 Å) and 4 Ca at 3.55 Å [distorted cuboctahedron]", "Ga1": "4 Ga at 2.67 Å, 4 Mg at 3.01 Å and 4 Ca at 3.55 Å [distorted cuboctahedron]", "Ga2": "3 Ga (1 at 2.46 and 2 at 2.67 Å), 2 Mg at 2.67 Å and 4 Ca at 3.25 Å"}, "lowest_mixture_of_other_formulas": [{"formula": "CaGa2", "space_group": "P6_3/mmc", "share_of_atoms": 0.6, "formation_energy_eV_per_atom": -0.601, "structure_is_from": "the Materials Project"}, {"formula": "MgGa", "space_group": "Cmcm", "share_of_atoms": 0.4, "formation_energy_eV_per_atom": -0.173, "structure_is_by_analogy": true}], "energy_above_that_mixture_meV_per_atom": -10}, "structure": {"cell": {"a": 4.26, "c": 11.369}, "sites": [["Ca", "2a", 0, 0, 0], ["Mg", "2c", 0, 0.5, 0.25], ["Ga", "2d", 0, 0.5, 0.75], ["Ga", "4e", 0, 0, 0.3919]], "relaxed_in": "r²SCAN", "before_relaxation": {"source": "a calculated one, made by putting other elements into a structure from the Materials Project or the Crystallography Open Database and relaxing it with the learned potential PET-OMat", "space_group": "I-4m2", "cell": {"a": 4.305, "c": 11.584}, "sites": [["Ca", "2a", 0, 0, 0], ["Mg", "2c", 0, 0.5, 0.25], ["Ga", "2d", 0, 0.5, 0.75], ["Ga", "4e", 0, 0, 0.3923]]}}, "notes_on_the_results": {"notes": ["The relaxed crystal is itself among the listed phases, one from OQMD.", "No moments survive from a start with parallel spins."]}, "run_times": {"relaxation_and_ground_state": ["The learned potential PET-MAD, first guess at the structure, which DFT may not use (5 atoms): 13 s on 4 vCPUs (AMD EPYC).", "r²SCAN single point, 4 runs (5 atoms): from 4 s (288 k-points, light settings) to 14 s (100 k-points, spin-polarised) on 4 vCPUs, summing to 32 s.", "r²SCAN relaxation (5 atoms, 400 k-points, 5 steps): 8 s on 4 vCPUs (AMD EPYC 9R45).", "r²SCAN single point with band energies (5 atoms, 512 k-points, bands at 184 k-points): 20 s on 4 vCPUs (Intel Xeon 6975P-C).", "Together these used 4.9 vCPU-minutes."]}}